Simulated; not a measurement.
{"formula": "Ta4FeZn", "space_group": "P4/mcc", "property": "Bader charges", "method": {"name": "r²SCAN, with Bader's analysis of the density", "program": "our DFT code", "known_error": "In our tests on over 100 crystals, our DFT code's and VASP's mean charges of an element differed by 0.01 e in the median, and by about 0.3 e at most, in perchlorates, where our DFT code's match a calculation with all the electrons."}, "notes": ["A Bader charge is not an oxidation state: in a salt it's usually smaller, and in an alloy it also counts how the atoms share the space.", "Our own script averages the atoms' charges, and gives any maximum of the density on a bond between two like atoms of a non-metal or metalloid to those atoms.", "Electrons between the atoms, as in an electride, count as an atom's unless the density has a maximum there.", "The values leave out spin–orbit coupling.", "The remaining notes are on the crystal's structure and ground state.", "r²SCAN puts the magnetic metals Cr, Fe and Co too low in energy beside many of their compounds, so one that has been made can seem unstable, most of all where that element is among its competing phases.", "r²SCAN can give a metal moments that are too large, or that the real one lacks, and can choose the wrong order."], "structure": {"cell": {"a": 6.26, "c": 4.962}, "sites": [["Ta", "8m", 0.1482, 0.3335, 0], ["Fe", "2a", 0, 0, 0.25], ["Zn", "2c", 0.5, 0.5, 0.25]], "relaxed_in": "r²SCAN", "starting_structure": "a calculated one from the Alexandria database"}, "values": {"mean_charges_e": {"Ta": 0.58, "Fe": -1.28, "Zn": -1.03}, "mean_basin_volumes_Å3": {"Ta": 16.8, "Fe": 14.5, "Zn": 15.5}}, "ground_state": {"method": "r²SCAN", "program": "our DFT code", "energy_above_hull_meV_per_atom": 67, "magnetic_order": "antiferromagnetic"}, "run_times": {"this_property": ["Our DFT code, r²SCAN single point with Bader charges (24 atoms, 224 k-points, spin-polarised): 77 s on 16 vCPUs (AMD EPYC)."]}}